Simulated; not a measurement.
{"formula": "NbN", "space_group": "I4_1md", "property": "relaxed structure and formation energy", "method": {"name": "r²SCAN", "program": "dft", "known_error": "On compounds other than oxides and halides in our tests, it missed measured formation enthalpies by 0.06 eV per atom and volumes by 1.6% on average. Its competing phases and elements may have used any of our builds. Put on one zero, their energies agreed within 0.13 meV per atom in nine of ten, but about one magnetic run in fifty ended in another state."}, "notes": ["A learned potential took the relaxation's first steps, and DFT finished it. No distortion of lower symmetry was looked for, except any that an order of spins or orbitals brings, so the crystal may be unstable against one.", "The hull is built from a list of measured and predicted phases of these elements, in the same method. Most of those were relaxed by a learned potential and then loosely by DFT, which in a few left the potential's cell as it was.", "In our tests the cohesive energies of 22 transition metals missed by 0.4 eV per atom on average, and a compound carries its elements' errors in proportion.", "The formation energy is relative to bcc Nb and N₂ molecules."], "caution": "Some of these results are doubtful; see the notes after them.", "structure": {"cell": {"a": 2.904, "c": 10.308}, "sites": [["Nb", "4a", 0, 0, 0], ["N", "4a", 0, 0, 0.4184]], "relaxed_in": "r²SCAN", "before_relaxation": {"source": "a calculated one from the Alexandria database", "space_group": "I4_1md", "cell": {"a": 2.928, "c": 10.385}, "sites": [["Nb", "4a", 0, 0, 0], ["N", "4a", 0, 0, 0.4183]]}}, "values": {"formation_energy_eV_per_atom": -1.298, "energy_above_hull_meV_per_atom": 40, "cohesive_energy_eV_per_atom": 6.91, "band_gap_eV": 0.51, "gap_is_direct": false, "least_direct_gap_eV": 0.86, "density_g_per_cm3": 8.17, "volume_Å3_per_atom": 10.87, "magnetic_order": "none", "dimensions_of_bonding": 3, "is_polar": true, "nearest_neighbours_Å": {"Nb–N": 2.22}, "neighbours": {"Nb": "6 N (4 at 2.22 and 2 at 2.26 Å) and 8 Nb (4 at 2.90 and 4 at 2.96 Å) [NbN₆ trigonal prism]", "N": "6 Nb (4 at 2.22 and 2 at 2.26 Å)"}, "lowest_mixture_of_other_formulas": [{"formula": "Nb5N6", "space_group": "P6_3/mcm", "share_of_atoms": 0.786, "formation_energy_eV_per_atom": -1.285, "structure_is_from": "the Materials Project"}, {"formula": "Nb2N", "space_group": "P-31m", "share_of_atoms": 0.214, "formation_energy_eV_per_atom": -1.052, "structure_is_from": "the Materials Project"}], "energy_above_that_mixture_meV_per_atom": -63}, "measured": ["Measured on NbN (δ, cubic, Fm-3m): band gap 0 eV (a metal, no gap).", "Measured on NbN (phase not stated): band gap 0 eV (a metal, no gap).", "Measured on NbN (phase not stated): cohesive energy 7.51 eV per atom.", "Measured on NbN (phase not stated): cohesive energy 347 kcal/mol.", "Measured on NbN (hexagonal): density 8.4 g/cm³.", "Measured on NbN (phase not stated): density 8.41 g/cm³ (X-ray).", "Measured on NbN (δ, cubic, B1 (rock-salt), Fm-3m): density 8.47 g/cm³ (calculated from X-ray lattice constants).", "Measured on NbN (phase not stated): formation enthalpy -235.1 kJ/mol (298 K).", "Measured on NbN (ε, hexagonal, P63/mmc): formation enthalpy -236.6 kJ/mol.", "Measured on NbN (phase not stated): formation enthalpy -237.7 kJ/mol (298 K).", "Measured on NbN (Fm-3m): volume 10.52 Å³/atom (diffraction).", "Measured on NbN (Fm-3m): volume 10.50 Å³/atom (diffraction).", "Measured on NbN (Fm-3m): volume 10.57 Å³/atom (diffraction)."], "notes_on_the_results": {"notes": ["With a gap as narrow as this crystal's, r²SCAN can put the wrong valley lowest, as it does in Ge.", "Through its 6 N, Nb shares faces with 2 Nb, edges with 6 Nb, and corners with 12 Nb (Nb–N–Nb 135°).", "The crystal lies 40 meV per atom above another structure of this formula, one built by analogy with a form of TaN, in space group P-62m. That structure has a formation energy of −1.338 eV per atom and 11.5 Å³ per atom, and is listed with 6 atoms in its primitive cell. On its own mesh of k-points, that structure's gap is zero in r²SCAN.", "Another structure of this formula, one from the Materials Project in space group P-6m2, lies 34 meV per atom below the crystal.", "No moments survive from a start with parallel spins.", "The band gap is indirect, from a point near k = (0.42, 0.42, 0.03) to a point near k = (0.23, 0.23, 0). The least direct gap lies at a point near k = (0.33, 0, 1). Here k is in the reciprocal axes of the conventional cell.", "At its size, the gap in r²SCAN is typically 20 to 40% too narrow, by our tests, and can be under half the real one."]}, "run_times": {"relaxation_and_ground_state": ["The learned potential PET-MAD, first guess at the structure, which DFT may not use (4 atoms): 11 s on 4 vCPUs (Intel Xeon).", "r²SCAN single point, 3 runs (4 atoms): from 6 s (243 k-points, spin-polarised) to 7 s (972 k-points) on 4 vCPUs (AMD EPYC), summing to 19 s.", "r²SCAN relaxation (4 atoms, 400 k-points, 5 steps): 7 s on 4 vCPUs (AMD EPYC).", "r²SCAN single point with band energies, 3 runs (4 atoms, 512 k-points): from 5 s (bands at 38 k-points) to 9 s (bands at 257 k-points) on 4 vCPUs (AMD EPYC), summing to 20 s.", "Together these used 3.8 vCPU-minutes."]}}